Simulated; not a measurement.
{"formula": "La2RuZn3", "space_group": "R-3m", "property": "Mössbauer parameters", "of": {"nucleus": "99Ru"}, "method": {"name": "r²SCAN", "program": "dft", "known_error": "In our tests its isomer shifts missed 11 measured ones by 0.06 mm/s on average, of a range of 1.9."}, "notes": ["The parameters are for atoms at rest. Velocities are for the γ ray of 89.4 keV. The coupling is eQVzz, for the excited level's tabulated quadrupole moment Q of +231 mb (Stone, IAEA, INDC(NDS)-0833, 2021).", "The isomer shift is against Ru metal, from the density at the nucleus by a straight line that is fitted to the measured shifts of 11 sites. Four of those are complex ions, which we calculated in salts of our own choice. We haven't compared this nucleus's calculated couplings with measured ones."], "values": {"sites": {"Ru": {"isomer_shift_mm_per_s": -0.31, "quadrupole_coupling_mm_per_s": 0.02, "Vzz_1e21_V_per_m2": 0.27, "asymmetry": 0, "Vzz_axis": "along c"}}}, "structure": {"cell": {"a": 5.417, "c": 14.03}, "sites": [["La", "6c", 0, 0, 0.3696], ["Ru", "3a", 0, 0, 0], ["Zn", "9d", 0.5, 0, 0.5]], "relaxed_in": "r²SCAN", "starting_structure": "a calculated one from the Alexandria database"}, "ground_state": {"method": "r²SCAN", "program": "dft", "energy_above_hull_meV_per_atom": 95, "magnetic_order": "none"}, "notes_on_the_results": {"notes": ["By Löwdin's projections, Ru's d orbitals hold 7.63 electrons, and dxy + dx²−y² − (dxz + dyz)/2 − dz² is +0.17, with z along the axis of Vzz. These counts move charge from anions to cations, so they compare only between sites with like neighbours, and to about 0.03 electron. A positive imbalance makes Vzz more positive, but uneven p orbitals, which aren't counted, often outweigh it."]}, "run_times": {"this_property": ["r²SCAN single point with electric field gradients (6 atoms, 15×15×15 k-mesh): 14 s on 16 vCPUs (Intel Xeon).", "r²SCAN single point with electric field gradients (6 atoms, 12×12×12 k-mesh): 25 s on 4 vCPUs (Intel Xeon).", "r²SCAN single point (6 atoms, 9×9×9 k-mesh): 15 s on 4 vCPUs (Intel Xeon).", "Together these used 6.4 vCPU-minutes."]}}